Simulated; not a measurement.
{"formula": "CeAu2Al2", "space_group": "P4/nmm", "property": "Mössbauer parameters", "of": {"nucleus": "197Au"}, "method": {"name": "r²SCAN", "program": "dft", "known_error": "Those of linear gold(I) were 11 to 38% too small, and those of square-planar gold(III) up to 1.9 mm/s off, most of all where the measured one is near zero. These runs use the DFT code's usual PAW data, as the ground state did."}, "notes": ["The hyperfine field rests on the calculated magnetic order, leaves out its orbital and dipolar parts, which can be as large, and isn't given as a value. It has hardly been tested at this nucleus, and may be several times off.", "Spin–orbit coupling is left out, which can move the gradients at and beside Ce and Au. In our tests it moved some heavy elements' by next to nothing, and Bi's in Bi₂Se₃ by over half.", "The gradients are those of the magnetic state, whose order, uneven filling of the orbitals or slight distortion can give a site a gradient or an asymmetry that the structure's symmetry forbids.", "The line was fitted to shifts from −1.47 to +2.45 mm/s, so one outside that range may be further off.", "The remaining notes are on the crystal's structure and ground state.", "r²SCAN leaves the 4f electron of trivalent Ce at the Fermi level, which can make an insulator a metal. A partly filled 4f shell has several states in r²SCAN, and a calculation can end in one that is up to 0.1 eV per atom above the lowest.", "r²SCAN can give a metal moments that are too large, or that the real one lacks, and can choose the wrong order."], "caution": "Some of these results are doubtful; see the notes after them.", "values": {"sites": {"Au1": {"isomer_shift_mm_per_s": null, "quadrupole_splitting_mm_per_s": -1.23, "Vzz_1e21_V_per_m2": -11.6, "asymmetry": 0.01, "Vzz_axis": "along c", "contact_hyperfine_field_T": null}, "Au2": {"isomer_shift_mm_per_s": null, "quadrupole_splitting_mm_per_s": 0.59, "Vzz_1e21_V_per_m2": 5.57, "asymmetry": 0.05, "Vzz_axis": "along c (towards a neighbouring Al)", "contact_hyperfine_field_T": null}}}, "structure": {"origin_choice": 2, "cell": {"a": 4.429, "c": 10.401}, "sites": [["Ce", "2c", 0.25, 0.25, 0.2502], ["Au", "2a", 0.75, 0.25, 0], ["Au", "2c", 0.25, 0.25, 0.6295], ["Al", "2b", 0.75, 0.25, 0.5], ["Al", "2c", 0.25, 0.25, 0.8708]], "relaxed_in": "r²SCAN", "starting_structure": "a calculated one from the Materials Project"}, "ground_state": {"method": "r²SCAN", "program": "dft", "energy_above_hull_meV_per_atom": 0, "magnetic_order": "antiferromagnetic"}, "notes_on_the_results": {"notes": ["The parameters are for atoms at rest. Velocities are for the γ ray of 77.3 keV. The splitting has the sign of eQVzz, for the ground level's tabulated quadrupole moment Q of +547 mb (Stone, IAEA, INDC(NDS)-0833, 2021). A site's number counts its element's sites in the structure's order.", "At Au1 the isomer shift comes out as +4.23 mm/s.", "At Au1, a coarser mesh of k-points changes the quadrupole splitting by 0.07 mm/s.", "At Au1 the calculation gives a contact hyperfine field of zero.", "At Au2 the isomer shift comes out as +5.39 mm/s.", "At Au2 the calculation gives a contact hyperfine field of size 4.2 T.", "By Löwdin's projections in the DFT code, Au1's d orbitals hold 9.58 electrons, and dxy + dx²−y² − (dxz + dyz)/2 − dz² is +0.02, with z along the axis of Vzz; Au2's d orbitals hold 9.52 electrons, and dxy + dx²−y² − (dxz + dyz)/2 − dz² is 0.00, with z along the axis of Vzz. These counts move charge from anions to cations, so they compare only between sites with like neighbours, and to about 0.03 electron. A positive imbalance makes Vzz more positive, but uneven p orbitals, which aren't counted, often outweigh it.", "The isomer shift is against a source in Pt, from the density at the nucleus by a straight line that is fitted to the measured shifts of 12 sites. It misses those by nearly a fifth of their range, so the shift isn't given as a value."]}, "run_times": {"this_property": ["r²SCAN single point with electric field gradients (20 atoms, 486 k-points, spin-polarised): 4.9 min on 16 vCPUs (Intel Xeon).", "r²SCAN single point with electric field gradients on a coarser k-mesh as a check (20 atoms, 216 k-points, spin-polarised): 9.8 min on 4 vCPUs (Intel Xeon).", "r²SCAN single point (20 atoms, 216 k-points, spin-polarised): 65 s on 16 vCPUs (AMD EPYC).", "Together these used 2.2 vCPU-hours."]}}